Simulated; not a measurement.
{"material": "amorphous SiO₂/largely crystalline HfO₂ with an oxide layer of 75% Sr and 25% Tc", "family": "dipole layers between amorphous silica and largely crystalline hafnia", "design": {"dopant": "Tc", "codopant": "Sr", "share": 75}, "added_cations_1e14_per_cm2": {"Sr": 5.44, "Tc": 1.81}, "method": "Learned potentials made this structure. NEP89 quenched the two films, and PET-MAD relaxed them, and then, with every mass set to 25 u, melted the middle of the stack at 5000 K, held it at 3200 K for 4.5 ps, cooled it to 1400 K in 9 ps and then to 100 K, and relaxed it. r²SCAN at 500 eV (PAW, Γ point, dipole correction) then relaxed it for up to 12 steps, towards 0.12 eV/Å. Atoms tagged 0 stayed where the potentials put them, and those tagged 2 moved as one body. The undoped stacks' and crystalline oxides' values were calculated beforehand in the DFT code, with the same PAW files. A threshold shift is the vacuum step of a blank, which is the same stack with a layer of HfO₂, less this stack's. In trials with Tc alone, no chain of bonds joined the silica to the hafnia in 8 of 11 cells. The shift of such a cell is that of two separate faces with the oxide between them, and not of a bonded gate stack.", "check_against_measurements": "This method missed its check: for six elements, differences between mean shifts were 0.32 V off, where 0.25 was allowed and predicting no change gives 0.44. That supports a large change's direction, and not its size. The other quantities are unchecked. Measured with Sr alone, in other stacks: the most negative of five caps of unknown dose (Kirsch et al., Applied Physics Letters, 2008), whose shifts were 0.25 to 0.6 V in size (Sivasubramani et al., VLSI Symposium 2007). No measured shift was compared for Tc.", "limits": "There is no silicon channel, gate metal or fixed charge, and the layer was put at the interface by hand. The potentials have no explicit long-range electrostatics. PET-MAD's energies favour large dipoles more than r²SCAN's do, so it probably exaggerates differences between layers. The slab's free faces can set its gap. The melt's height is fixed by an assumed volume for each oxide, which the added thickness mostly repeats.", "note": "This is one small glass. Its step scatters from glass to glass by 0.6 to 1.2 V, depending on the layer, so only the mean of many is a prediction. A state's shares are as the DFT code divides it among the atoms, and another division would give other shares.", "zero_of_the_shifts": "The blank only adds HfO₂ to HfO₂, which should shift nothing, yet its vacuum step lies 0.26 ± 0.05 V from that of the stack with no layer, for an unknown cause. So the zero of these shifts is unsure by about that much, and those from the blank were mostly more negative than the measured ones.", "threshold_shift_of_all_cells_V": {"mean": -0.883, "standard_error": 0.09, "cells": 110, "mean_from_the_stack_with_no_layer": -0.602}, "r2SCAN": {"vacuum_step_hafnia_less_silica_eV": -0.334, "slab_gap_eV": 1.562, "highest_filled_state_shares": {"Si": 0.0, "O": 0.94, "Hf": 0.04, "Sr": 0.01, "Tc": 0.0}, "lowest_empty_state_shares": {"Si": 0.0, "O": 0.5, "Hf": 0.0, "Sr": 0.01, "Tc": 0.48}, "threshold_shift_V": -1.21, "largest_force_left_eV_per_angstrom": 0.199, "dopants": {"Sr": {"effective_coordination_number": 5.23, "oxygen_bond_angstrom": 2.515, "share_of_its_oxygens_on_Si": 0.14, "share_of_its_oxygens_on_Hf": 0.64}, "Tc": {"effective_coordination_number": 3.98, "oxygen_bond_angstrom": 1.714, "share_of_its_oxygens_on_Si": 0.0, "share_of_its_oxygens_on_Hf": 0.12}}, "Si_O_Si_bridges": 47, "oxygens_on_one_Si": 2, "O_O_bonds": 0}, "structure_from_the_learned_potentials": {"cell_angstrom": [10.5, 10.5, 30.0], "elements": "Si O Si Si Si O O O O Si O O Si O O O O O Si O O Si O O Si Si O Si O Si O O O O Si O O Si O Si O O O Si Si O Si Si Si O Si O O O Si O O O O O O O O Si O O O O O Si O O Hf O Hf O O O O O O Hf O O O Hf Hf O Hf O O Hf Hf Hf O O Hf O Hf O O Hf Hf Hf O Hf O O O Hf O O Hf Hf Hf O O O O O O Hf O O Hf O O O O O O O O O O Hf O O Hf Hf O O O O Sr Sr O O O O Sr O Sr O O O Sr Tc Tc O O O O Sr O", "tags": "000010011100010000011100110110011101101110000110110000111001101111001000221212122212212122222111211121122122221122122121122111222221111112111111111111111111111111111", "positions_angstrom": [[8.664, 9.329, 6.217], [10.185, 8.838, 6.156], [7.684, 6.596, 6.07], [7.259, 2.282, 8.496], [7.793, 8.964, 11.602], [2.057, 10.131, 6.138], [5.978, 1.662, 7.702], [2.731, 5.598, 11.413], [4.512, 7.469, 11.908], [2.799, 2.383, 9.04], [9.453, 3.037, 5.223], [3.985, 9.291, 7.613], [4.941, 5.082, 6.243], [10.137, 10.339, 9.503], [10.035, 4.465, 7.472], [1.264, 8.725, 8.202], [8.048, 9.364, 7.737], [1.68, 3.224, 8.269], [7.469, 8.053, 8.536], [6.361, 9.219, 12.308], [3.582, 7.303, 9.484], [2.055, 9.859, 12.401], [6.226, 5.941, 5.727], [8.746, 0.332, 5.607], [5.262, 4.368, 9.166], [3.979, 6.426, 10.801], [8.416, 2.32, 7.381], [9.178, 0.764, 10.418], [4.153, 3.202, 9.311], [5.539, 1.998, 6.156], [4.389, 0.881, 5.886], [8.525, 5.643, 10.873], [10.318, 7.711, 10.117], [7.89, 1.42, 9.704], [3.386, 0.126, 6.927], [2.204, 2.013, 10.484], [0.641, 4.889, 9.951], [2.026, 5.938, 6.091], [8.573, 10.368, 11.611], [4.826, 9.062, 11.753], [6.738, 3.688, 9.118], [6.88, 1.986, 5.234], [7.811, 8.13, 5.469], [4.512, 8.522, 8.914], [0.859, 4.606, 8.386], [10.053, 1.964, 11.104], [1.104, 2.093, 11.636], [1.22, 8.806, 6.58], [1.232, 5.06, 11.444], [5.142, 5.352, 10.444], [9.922, 4.499, 5.843], [8.8, 5.603, 5.448], [1.813, 5.718, 7.692], [5.887, 7.891, 8.396], [9.506, 6.807, 11.21], [1.078, 3.632, 12.244], [1.649, 2.68, 15.275], [4.932, 5.23, 7.847], [3.539, 5.602, 5.625], [1.72, 9.45, 10.81], [1.47, 0.906, 12.647], [0.9, 5.006, 5.327], [4.83, 9.492, 10.179], [0.644, 9.044, 9.665], [7.692, 8.346, 10.105], [8.794, 7.877, 12.305], [4.967, 3.49, 5.932], [1.839, 7.519, 5.838], [3.711, 9.947, 12.492], [8.409, 1.913, 5.81], [7.998, 6.759, 7.684], [3.024, 1.074, 8.171], [6.188, 5.241, 23.251], [7.3, 3.491, 22.96], [0.043, 10.469, 20.494], [10.021, 10.489, 22.763], [0.542, 1.832, 21.226], [7.63, 1.742, 24.774], [2.566, 4.701, 18.16], [4.822, 1.738, 24.726], [10.02, 3.484, 22.759], [3.524, 10.488, 24.35], [4.155, 1.561, 14.683], [2.052, 10.488, 22.958], [7.301, 10.493, 22.961], [9.042, 8.639, 18.116], [0.936, 1.738, 23.24], [0.876, 5.377, 21.081], [0.938, 8.738, 23.242], [2.38, 8.739, 24.772], [2.379, 1.741, 24.766], [8.776, 3.488, 24.348], [0.938, 5.237, 23.241], [9.35, 3.16, 20.673], [7.42, 3.31, 19.926], [2.046, 0.234, 19.783], [6.189, 8.742, 23.249], [7.848, 4.492, 17.47], [4.63, 7.034, 20.729], [3.489, 7.39, 17.167], [4.772, 10.491, 22.767], [10.047, 6.944, 20.63], [7.162, 5.315, 19.243], [8.775, 10.491, 24.35], [7.632, 5.239, 24.777], [2.077, 4.1, 19.934], [10.074, 1.739, 24.719], [4.822, 5.24, 24.725], [2.05, 6.988, 22.959], [6.186, 1.742, 23.25], [3.598, 5.248, 20.667], [9.166, 10.103, 14.331], [3.524, 6.987, 24.351], [3.522, 3.488, 24.35], [7.115, 10.248, 20.246], [10.019, 6.987, 22.759], [4.822, 8.738, 24.722], [0.771, 8.65, 21.148], [2.379, 5.238, 24.771], [10.442, 10.134, 18.387], [5.877, 1.548, 21.135], [8.778, 6.989, 24.35], [7.632, 8.745, 24.776], [8.732, 1.128, 20.346], [5.178, 3.475, 20.614], [5.374, 6.656, 18.92], [4.771, 6.989, 22.766], [10.074, 5.236, 24.716], [4.771, 3.489, 22.767], [2.051, 3.49, 22.954], [10.074, 8.734, 24.718], [8.708, 5.536, 14.618], [8.839, 8.893, 20.294], [3.567, 8.665, 20.493], [8.806, 5.352, 20.48], [7.84, 6.093, 16.285], [6.094, 5.322, 21.14], [7.3, 6.992, 22.966], [3.847, 0.254, 20.597], [4.277, 5.641, 17.437], [7.507, 10.008, 18.281], [6.162, 8.679, 21.142], [0.013, 7.307, 18.751], [7.802, 7.008, 18.322], [8.655, 4.167, 12.707], [5.621, 8.661, 17.294], [0.221, 6.106, 12.19], [0.156, 3.39, 19.222], [1.446, 8.871, 13.437], [5.193, 0.034, 19.189], [0.575, 1.822, 17.513], [3.41, 2.516, 20.324], [10.257, 7.605, 14.32], [4.127, 4.067, 15.882], [3.197, 1.72, 17.256], [5.362, 4.085, 18.669], [2.024, 8.549, 18.618], [3.294, 2.536, 15.746], [8.112, 0.807, 14.883], [7.788, 1.945, 13.639], [8.853, 1.659, 16.211], [5.898, 6.316, 16.213], [8.828, 7.965, 16.219], [6.855, 2.236, 17.823], [6.651, 0.154, 15.494]]}, "structure_after_r2SCAN": {"cell_angstrom": [10.5, 10.5, 30.0], "elements": "Si O Si Si Si O O O O Si O O Si O O O O O Si O O Si O O Si Si O Si O Si O O O O Si O O Si O Si O O O Si Si O Si Si Si O Si O O O Si O O O O O O O O Si O O O O O Si O O Hf O Hf O O O O O O Hf O O O Hf Hf O Hf O O Hf Hf Hf O O Hf O Hf O O Hf Hf Hf O Hf O O O Hf O O Hf Hf Hf O O O O O O Hf O O Hf O O O O O O O O O O Hf O O Hf Hf O O O O Sr Sr O O O O Sr O Sr O O O Sr Tc Tc O O O O Sr O", "tags": "000010011100010000011100110110011101101110000110110000111001101111001000221212122212212122222111211121122122221122122121122111222221111112111111111111111111111111111", "positions_angstrom": [[8.664, 9.329, 6.217], [10.185, 8.838, 6.156], [7.684, 6.596, 6.07], [7.259, 2.282, 8.496], [7.79, 8.963, 11.611], [2.057, 10.131, 6.138], [5.978, 1.662, 7.702], [2.709, 5.587, 11.387], [4.482, 7.463, 11.903], [2.794, 2.378, 9.049], [9.453, 3.037, 5.223], [3.985, 9.291, 7.613], [4.941, 5.082, 6.243], [10.116, 10.313, 9.502], [10.035, 4.465, 7.472], [1.264, 8.725, 8.202], [8.048, 9.364, 7.737], [1.68, 3.224, 8.269], [7.469, 8.053, 8.536], [6.346, 9.199, 12.3], [3.578, 7.3, 9.471], [2.032, 9.831, 12.406], [6.226, 5.941, 5.727], [8.746, 0.332, 5.607], [5.255, 4.366, 9.166], [3.958, 6.422, 10.793], [8.416, 2.32, 7.381], [9.171, 0.755, 10.419], [4.149, 3.199, 9.307], [5.539, 1.998, 6.156], [4.389, 0.881, 5.886], [8.506, 5.667, 10.876], [10.324, 7.699, 10.125], [7.878, 1.402, 9.696], [3.386, 0.126, 6.927], [2.209, 1.987, 10.486], [0.624, 4.883, 9.946], [2.026, 5.938, 6.091], [8.56, 10.377, 11.628], [4.808, 9.057, 11.757], [6.733, 3.69, 9.104], [6.88, 1.986, 5.234], [7.811, 8.13, 5.469], [4.512, 8.522, 8.914], [0.859, 4.606, 8.386], [10.066, 1.956, 11.058], [1.098, 2.072, 11.634], [1.22, 8.806, 6.58], [1.21, 5.039, 11.445], [5.126, 5.35, 10.442], [9.922, 4.499, 5.843], [8.8, 5.603, 5.448], [1.813, 5.718, 7.692], [5.887, 7.891, 8.396], [9.504, 6.81, 11.224], [1.097, 3.61, 12.236], [1.96, 2.534, 15.611], [4.932, 5.23, 7.847], [3.539, 5.602, 5.625], [1.718, 9.437, 10.806], [1.434, 0.875, 12.644], [0.9, 5.006, 5.327], [4.813, 9.488, 10.181], [0.638, 9.036, 9.67], [7.696, 8.365, 10.101], [8.791, 7.877, 12.315], [4.967, 3.49, 5.932], [1.839, 7.519, 5.838], [3.689, 9.932, 12.496], [8.409, 1.913, 5.81], [7.998, 6.759, 7.684], [3.024, 1.074, 8.171], [6.48, 4.91, 23.548], [7.592, 3.16, 23.257], [0.333, 10.161, 20.792], [10.313, 10.158, 23.06], [0.895, 1.519, 21.504], [7.922, 1.411, 25.071], [2.903, 4.037, 18.436], [5.114, 1.408, 25.023], [10.312, 3.153, 23.055], [3.816, 10.157, 24.646], [4.25, 1.848, 14.176], [2.344, 10.157, 23.254], [7.593, 10.162, 23.258], [9.331, 8.352, 18.403], [1.228, 1.407, 23.536], [1.149, 5.029, 21.376], [1.23, 8.408, 23.539], [2.672, 8.408, 25.069], [2.671, 1.41, 25.062], [9.068, 3.158, 24.644], [1.23, 4.906, 23.538], [9.667, 2.853, 20.971], [7.739, 2.992, 20.21], [2.385, -0.052, 19.984], [6.481, 8.412, 23.546], [8.137, 4.212, 17.697], [4.921, 6.694, 21.033], [3.715, 6.934, 17.627], [5.064, 10.16, 23.063], [10.328, 6.622, 20.932], [7.474, 4.995, 19.504], [9.067, 10.16, 24.646], [7.924, 4.909, 25.073], [2.382, 3.708, 20.293], [10.366, 1.408, 25.016], [5.114, 4.909, 25.022], [2.342, 6.658, 23.255], [6.478, 1.411, 23.547], [3.858, 4.95, 20.882], [9.199, 9.896, 14.5], [3.816, 6.657, 24.647], [3.814, 3.158, 24.646], [7.428, 9.934, 20.574], [10.311, 6.656, 23.056], [5.114, 8.407, 25.019], [1.072, 8.338, 21.424], [2.671, 4.907, 25.068], [10.736, 9.837, 18.7], [6.21, 1.209, 21.432], [9.07, 6.658, 24.647], [7.924, 8.414, 25.073], [9.04, 0.817, 20.694], [5.536, 3.117, 20.905], [5.696, 6.278, 19.244], [5.063, 6.658, 23.063], [10.366, 4.906, 25.012], [5.063, 3.158, 23.064], [2.343, 3.159, 23.251], [10.366, 8.403, 25.015], [8.789, 5.481, 14.748], [9.13, 8.593, 20.599], [3.878, 8.334, 20.773], [9.096, 5.036, 20.755], [8.086, 5.853, 16.559], [6.383, 4.977, 21.43], [7.592, 6.661, 23.263], [4.155, -0.08, 20.902], [4.55, 5.209, 17.804], [7.801, 9.721, 18.585], [6.458, 8.353, 21.428], [0.268, 6.982, 19.051], [8.076, 6.728, 18.601], [8.539, 4.262, 12.806], [5.848, 8.275, 17.786], [0.202, 6.084, 12.194], [0.454, 3.035, 19.506], [1.436, 8.825, 13.434], [5.487, -0.289, 19.502], [1.351, 1.452, 17.957], [3.747, 2.162, 20.656], [10.248, 7.539, 14.403], [4.449, 3.888, 16.04], [3.968, 1.203, 16.889], [5.693, 3.719, 18.954], [2.273, 8.208, 18.971], [3.664, 2.374, 15.662], [8.602, 0.847, 15.144], [8.558, 2.051, 13.92], [9.562, 1.372, 16.482], [6.145, 6.012, 16.572], [9.099, 7.734, 16.493], [7.275, 1.888, 18.11], [7.018, 0.627, 15.77]]}, "run_times": ["melt and quench of 2 cells with the learned potential PET-MAD, 64 runs (165 atoms): 2,570 to 5,866 s each on 4 vCPUs (AMD EPYC, Intel Xeon).", "r²SCAN relaxation, 127 runs (165 atoms): 171 to 1,228 s each on 16 vCPUs (AMD EPYC, Intel Xeon).", "HSE06 single point, 4 runs (165 atoms): 699 to 2,235 s each on 16 vCPUs (AMD EPYC, Intel Xeon)."]}